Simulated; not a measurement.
{"formula": "TlTbSe2", "space_group": "R-3m", "property": "relaxed structure and formation energy", "method": {"name": "r²SCAN+rVV10", "program": "our DFT code", "known_error": "On compounds with a large volume per atom in our tests, it missed measured formation enthalpies by 0.06 eV per atom and volumes by 1.7% on average. Its competing phases and elements may have used one too. Put on one zero, their energies agreed within 0.13 meV per atom in nine of ten, but about one magnetic run in fifty ended in another state."}, "notes": ["A learned potential took the relaxation's first steps, and DFT finished it. No distortion of lower symmetry was looked for, except any that an order of spins or orbitals brings, so the crystal may be unstable against one.", "The values with spin–orbit coupling rest on a further run, with no atom moved. All the others leave it out. In our tests on six compounds, our DFT code and VASP differed by 0.01 eV per atom on average in the coupling's effect on the formation energy.", "The hull is built from a list of measured and predicted phases of these elements, in the same method. Most of those were relaxed by a learned potential and then loosely by DFT, which in a few left the potential's cell as it was.", "Our list of phases has no other structure of this formula, so none was compared.", "Tb is calculated as trivalent, with its 4f electrons held in the core, so their moment and levels are left out. Its PAW file is pslibrary's, regenerated with an added f projector that was set by agreement with VASP.", "The gap in r²SCAN+rVV10 is typically 20 to 30% too narrow, by our tests.", "Its values with spin–orbit coupling are our DFT code's without it, plus the changes that VASP finds in r²SCAN, since our DFT code can't add it with our PAW files that hold 4f electrons in the core."], "structure": {"cell": {"a": 4.147, "c": 23.076}, "sites": [["Tl", "3a", 0, 0, 0], ["Tb", "3b", 0, 0, 0.5], ["Se", "6c", 0, 0, 0.2356]], "relaxed_in": "r²SCAN+rVV10", "before_relaxation": {"source": "a calculated one from the Materials Project", "space_group": "R-3m", "cell": {"a": 4.183, "c": 23.177}, "sites": [["Tl", "3a", 0, 0, 0], ["Tb", "3b", 0, 0, 0.5], ["Se", "6c", 0, 0, 0.235]]}}, "values": {"formation_energy_eV_per_atom": -1.605, "energy_above_hull_meV_per_atom": 0, "band_gap_eV": 1.41, "gap_is_direct": false, "least_direct_gap_eV": 2.32, "density_g_per_cm3": 7.56, "volume_Å3_per_atom": 28.64, "magnetic_order_without_4f_moments": "none", "formation_energy_with_spin_orbit_eV_per_atom": -1.571, "band_gap_with_spin_orbit_eV": 1.37, "least_direct_gap_with_spin_orbit_eV": 2.14, "dimensions_of_bonding": 3, "is_polar": false, "nearest_neighbours_Å": {"Tb–Se": 2.87, "Tl–Se": 3.29}, "neighbours": {"Tl": "6 Se at 3.29 Å [TlSe₆ octahedron, angles 78 to 102°]", "Tb": "6 Se at 2.87 Å [TbSe₆ octahedron]", "Se": "3 Tb at 2.87 Å and 3 Tl at 3.29 Å"}, "lowest_mixture_of_other_formulas": [{"formula": "Tl3TbSe3", "space_group": "P2_1/m", "share_of_atoms": 0.583, "formation_energy_eV_per_atom": -1.091, "structure_is_from": "Alexandria"}, {"formula": "Tb2Se3", "space_group": "Pnma", "share_of_atoms": 0.417, "formation_energy_eV_per_atom": -2.206, "structure_is_from": "the Materials Project"}], "energy_above_that_mixture_meV_per_atom": -50}, "measured": ["Measured on TlTbSe2 (monoclinic): density 7.22 g/cm³ (X-ray)."], "notes_on_the_results": {"notes": ["The formation energy is relative to hcp Tl, hcp Tb (with weak ferromagnetic 5d moments in r²SCAN+rVV10; another order or stacking of that metal may lie slightly lower) and trigonal Se.", "The relaxed crystal is itself among the listed phases, one from the Materials Project, and the Materials Project or the COD lists a sample in its space group.", "Formation energies here have false steps from one lanthanide to the next. The energy above the hull mostly cancels these steps. These calculations overstate the lanthanides' contraction. In our r²SCAN tests against measured cells, insulators' volumes were typically 2% too large with Pr or Nd and 1 to 2% too small with Dy to Tm, against 0.5% too large with Y, La or Lu.", "No moments survive from a start with parallel spins.", "The band gap is indirect, from the zone-boundary point k = (0, 0, 1.5) to the zone-boundary point k = (0, 0.5, 1). The least direct gap lies at the zone-boundary point k = (0, 0, 1.5). Here k is in the reciprocal axes of the conventional cell.", "In VASP's r²SCAN, the gap with spin–orbit coupling is 1.43 eV, against 1.47 eV without it."]}, "run_times": {"relaxation_and_ground_state": ["Our DFT code, r²SCAN+rVV10 single point (4 atoms, 100 k-points, spin-polarised): 6 s on 4 vCPUs (AMD EPYC).", "Our DFT code, r²SCAN+rVV10 relaxation, 2 runs (4 atoms): 8 s (100 k-points, 5 steps) and 8 s (392 k-points, 2 steps) on 4 vCPUs (AMD EPYC).", "Our DFT code, r²SCAN+rVV10 single point with band energies, 2 runs (4 atoms, 100 k-points): 5 s (bands at 68 k-points) and 7 s (bands at 26 k-points) on 4 vCPUs (AMD EPYC)."]}}